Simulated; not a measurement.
{"formula": "NbCo2", "space_group": "Fd-3m", "property": "relaxed structure and ground state", "method": {"name": "LDA", "program": "dft", "in_general": "The crystal is relaxed with density functional theory in a plane-wave PAW code, using LDA, the local density approximation, with spin. DFT starts from a learned potential's guess (PET-MAD or PET-OMat) where that lies near the starting structure, and from the starting structure too where the guess goes far. A few collinear magnetic orders are tried wherever a moment survives, and the relaxation keeps the starting symmetry unless such an order lowers it. All this is at 0 K, for perfectly ordered crystals, without zero-point energy, spin–orbit coupling, a Hubbard U or long-range dispersion forces.", "caveats": ["Its PAW files were made for PBE, and in tests two programs' LDA formation energies typically differed by 0.01 eV per atom, and by 0.02 in oxides."]}, "structure": {"origin_choice": 2, "cell": {"a": 6.589}, "sites": [["Nb", "8a", 0.125, 0.125, 0.125], ["Co", "16d", 0.5, 0.5, 0.5]], "relaxed_in": "LDA", "starting_structure": "a measured one from the Crystallography Open Database", "before_relaxation": {"space_group": "Fd-3m", "origin_choice": 2, "cell": {"a": 6.774}, "sites": [["Nb", "8a", 0.125, 0.125, 0.125], ["Co", "16d", 0.5, 0.5, 0.5]]}}, "values": {"volume_Å3_per_atom": 11.92, "density_g_per_cm3": 9.79, "formation_energy_eV_per_atom": -0.24, "band_gap_eV": 0.0, "magnetic_order": "none"}, "measured": ["Measured at an unlisted temperature: a = 6.774 Å (Pargeter and Hume-Rothery, Journal of the Less-Common Metals 12, 366, 1967; COD 1525052). The relaxed volume is 8.0% smaller."], "notes_on_the_results": {"notes": ["Relaxed NbCo₂: space group Fd-3m, 6 atoms in the primitive cell, 11.92 Å³ per atom, 9.79 g/cm³", "Neighbours: Nb has 12 Co at 2.73 Å and 4 Nb at 2.85 Å. Co has 6 Co at 2.33 Å and 6 Nb at 2.73 Å [icosahedron].", "Formation energy: −0.240 eV per atom, from bcc Nb (space group Im-3m) and ferromagnetic hcp Co (space group P6_3/mmc).", "Magnetism: no moments. No lower state came from starting with parallel or opposed spins. The first, coarse run had moments, which died in the relaxation.", "Band gap (LDA): none, so it is a metal. The density of states at the Fermi level, averaged over about 0.1 eV, is 1.42 per eV per atom."]}, "run_times": {"this_calculation": ["LDA single point, 11 runs: from 3 s (6 atoms, 5×5×5 k-mesh, spin-polarised) to 53 s (12 atoms, 256 k-points, spin-polarised, light settings) on 4 vCPUs, summing to 2.6 min.", "LDA relaxation, 2 runs (6 atoms, 8×8×8 k-mesh, spin-polarised, 4 steps): 6 to 7 s each on 4 vCPUs (AMD EPYC).", "LDA single point with band energies (6 atoms, 9×9×9 k-mesh, bands at 108 k-points): 10 s on 4 vCPUs (AMD EPYC).", "Together these used 12 vCPU-minutes."]}}